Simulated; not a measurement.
{"formula": "TlPbBiS3", "space_group": "P2_1/m", "property": "effective masses", "method": {"name": "r²SCAN+rVV10 without spin–orbit coupling or phonons, as the bare bands' conductivity masses, averaged over each edge's carriers at 300 K", "program": "The DFT code and BoltzTraP2 26.3.1"}, "notes": ["A carrier's mass is the harmonic mean over directions.", "The distance to the next band is the least at one k-point, among the states within 0.1 eV of the edge.", "Spin–orbit coupling on its heavy atoms can change the masses markedly.", "Coordinates of k are in the reciprocal axes of the conventional cell.", "The remaining notes are on the crystal's structure and ground state.", "The ground state's two gaps alone don't show whether spin–orbit coupling has inverted the bands.", "Without spin–orbit coupling, the gap in r²SCAN+rVV10 of a compound of Pb, Bi or Po can be far wider than the real one, as it is in PbTe and Bi₂Te₃.", "With spin–orbit coupling a gap in r²SCAN+rVV10 is usually too narrow, unless the bands are inverted, so it needn't be nearer the real one than the gap without."], "caution": "Some of these results are doubtful; see the notes after them.", "values": {"electron_mass_mₑ": 0.22, "electron_masses_by_direction_mₑ": {"along b": 0.19, "at 7° from the normal to the ab plane": 0.21, "at 7° from a": 0.3}, "electron_density_of_states_mass_mₑ": 0.41, "effective_density_of_conduction_states_at_300_K_per_cm3": 6.5e+18, "conduction_bottom_at": "near k = (0.05, 0, 0.5)", "distance_to_the_next_conduction_band_eV": 0.0, "hole_mass_mₑ": 0.35, "hole_masses_by_direction_mₑ": {"along b": 0.22, "normal to the ab plane": 0.35, "along a": 0.91}, "hole_density_of_states_mass_mₑ": 0.43, "effective_density_of_valence_states_at_300_K_per_cm3": 7e+18, "valence_top_at": "near k = (0.05, 0, 0.5)", "distance_to_the_next_valence_band_eV": 0.08}, "structure": {"cell": {"a": 7.715, "b": 4.123, "c": 10.066, "beta": 93.08}, "sites": [["Tl", "2e", 0.0799, 0.25, 0.1662], ["Pb", "2e", 0.7508, 0.25, 0.5006], ["Bi", "2e", 0.4163, 0.25, 0.8321], ["S", "2e", 0.1171, 0.25, 0.6583], ["S", "2e", 0.4476, 0.25, 0.3278], ["S", "2e", 0.7151, 0.25, 0.0094]], "relaxed_in": "r²SCAN+rVV10", "starting_structure": "a calculated one from the Alexandria database"}, "ground_state": {"method": "r²SCAN+rVV10", "program": "dft", "energy_above_hull_meV_per_atom": 6, "magnetic_order": "none"}, "notes_on_the_results": {"notes": ["Spin–orbit coupling may invert these bands, which would make these masses false.", "The remaining notes are on the crystal's structure and ground state.", "Learned potentials relaxed some other structures of this formula and put them higher, and DFT didn't calculate them, so one may still be lower."], "on_the_method": {"known_error": "Spin–orbit coupling takes much of this crystal's gap, so these masses can be far off, which our tests don't cover."}}, "run_times": {"this_property": ["r²SCAN+rVV10 single point with band energies, 6 runs (12 atoms, 36 k-points): from 7 s (bands at 52 k-points) to 29 s (bands at 262 k-points) on 16 vCPUs, summing to 87 s.", "r²SCAN+rVV10 single point with band energies (12 atoms, 36 k-points, bands at 1 k-point): 7 s on 4 vCPUs (AMD EPYC).", "BoltzTraP2, band interpolation and Boltzmann transport (12 atoms, 4 bands, 800 irreducible k-points): 26 s on 4 vCPUs (AMD EPYC).", "Together these used 25 vCPU-minutes."]}}